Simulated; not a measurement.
{"formula": "La2AgIn", "space_group": "Fm-3m", "property": "Bader charges", "method": {"name": "r²SCAN, with Bader's analysis of the density", "program": "our DFT code", "known_error": "In our tests on over 100 crystals, our DFT code's and VASP's mean charges of an element differed by 0.01 e in the median, and by about 0.3 e at most, in perchlorates, where our DFT code's match a calculation with all the electrons."}, "notes": ["A Bader charge is not an oxidation state: in a salt it's usually smaller, and in an alloy it also counts how the atoms share the space.", "Our own script averages the atoms' charges, and gives any maximum of the density on a bond between two like atoms of a non-metal or metalloid to those atoms.", "Electrons between the atoms, as in an electride, count as an atom's unless the density has a maximum there."], "caution": "The crystal's structure or ground state is in some doubt; see the notes after the results.", "values": {"mean_charges_e": {"La": 1.28, "Ag": -1.07, "In": -1.5}, "mean_basin_volumes_Å3": {"La": 25.9, "Ag": 30.6, "In": 36.9}}, "structure": {"cell": {"a": 7.815}, "sites": [["La", "8c", 0.25, 0.25, 0.25], ["Ag", "4a", 0, 0, 0], ["In", "4b", 0.5, 0.5, 0.5]], "relaxed_in": "r²SCAN", "starting_structure": "a calculated one from the Materials Project"}, "ground_state": {"method": "r²SCAN", "program": "our DFT code", "energy_above_hull_meV_per_atom": 18, "magnetic_order": "ferromagnetic", "kind_of_order_is_decided_in_this_method": false}, "notes_on_the_results": {"notes": ["The remaining notes are on the crystal's structure and ground state.", "The magnetic order is undecided, since the lowest states are too close to rank with confidence. DFT often gives a metal weak moments that the real one lacks, so this one's may not be real."]}, "run_times": {"this_property": ["Our DFT code, r²SCAN single point with Bader charges (4 atoms, 12×12×12 k-mesh, spin-polarised): 35 s on 4 vCPUs (AMD EPYC)."]}}